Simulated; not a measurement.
{"formula": "NaAgGeF6", "space_group": "P-31c", "property": "spin–orbit splittings at the band edges", "method": {"name": "r²SCAN with spin–orbit coupling", "program": "dft", "known_error": "In our tests on 11 semiconductors with no atom heavier than tellurium, r²SCAN's split-off energies were typically 5% under the measured ones (in Carrier and Wei, arXiv:cond-mat/0403409), while its gaps are usually too narrow, and its spin splittings have had only one test against measurement (Sakano et al., arXiv:1205.3005)."}, "notes": ["The bands, and so the gap, were made self-consistent with spin–orbit coupling, with no atom moved.", "The crystal has an inversion, which with time reversal keeps every level twofold, so no band's spins are split.", "The remaining notes are on the crystal's structure and ground state.", "r²SCAN puts Cu's and Ag's filled d levels too high, so such a compound's gap is typically 1 to 2 eV too narrow, and can close."], "values": {"r²SCAN_gap_without_the_coupling_eV": 3.02, "r²SCAN_gap_with_the_coupling_eV": 2.93, "valence_top_at": "Γ", "conduction_bottom_at": "Γ", "valence_spin_splitting_meV": 0, "valence_spin_splitting_coefficient_α_eV_Å": 0, "conduction_spin_splitting_meV": 0, "conduction_spin_splitting_coefficient_α_eV_Å": 0}, "structure": {"cell": {"a": 5.574, "c": 9.364}, "sites": [["Na", "2c", "1/3", "2/3", 0.25], ["Ag", "2b", 0, 0, 0], ["Ge", "2d", "2/3", "1/3", 0.25], ["F", "12i", 0.0633, 0.4027, 0.6407]], "relaxed_in": "r²SCAN", "starting_structure": "a calculated one from the Alexandria database"}, "ground_state": {"method": "r²SCAN", "program": "dft", "energy_above_hull_meV_per_atom": 17, "magnetic_order": "none"}, "notes_on_the_results": {"notes": ["Without the coupling, neither edge is a threefold level that lies clear of the other bands, so no split-off energy is given."]}, "run_times": {"this_property": ["r²SCAN+SOC single point with band energies (18 atoms, 48 k-points, with a search for the band edges over many further k-points): 6 s on 16 vCPUs (AMD EPYC)."]}}